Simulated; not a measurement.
{"formula": "ZnTiO3", "space_group": "R-3", "property": "point defect", "of": {"defect": "F on O's site"}, "method": {"name": "HSE06 supercell at one k-point, with the atoms relaxed from where r²SCAN left them after a search in PBEsol, and corrected for its size, with r²SCAN's changes of energy in a larger supercell of 190 atoms", "program": "VASP 6.6.1, with our DFT code for the band gap and the permittivities, and pydefect 0.10.1 for the correction", "known_error": "Twenty donors' levels were 0.13 eV from measured ones on average, but the eight deeper than 0.1 eV were 0.3 off and the worst 1.2; those tests had no larger supercell and no relaxation in the hybrid."}, "notes": ["Charges from +1 to −1 were calculated, in a supercell of 80 atoms whose images lie 10.1 Å apart. There, at one mean-value k-point, away from Γ, VASP relaxed 14 defect structures with PBEsol, and then, with r²SCAN, the best at each charge that the defect held. A relaxation stops, often at its first step in the second functional, once it is predicted to gain under 4 meV more in the first or 8 meV in the second, and that gain is counted. One that runs out of steps may have up to 50 meV left. The size correction (after Kumagai and Oba) uses a static permittivity of 20 to 26 by axis.", "Only the nearest neighbours are listed, so longer bonds may be left out.", "In such a compound of Ti, HSE06's gap may be too wide as well as too narrow, and the levels' depths err with it.", "The remaining notes are on the crystal's structure and ground state.", "In a wide-gap oxide of Ti, V, Nb, Ta, Mo or W, the gap in r²SCAN is typically 0 to 15% below the measured edge of absorption, by our tests."], "caution": "Some of these results are doubtful; see the notes after them.", "structure": {"cell": {"a": 5.071, "c": 13.874}, "sites": [["Zn", "6c", 0, 0, 0.1395], ["Ti", "6c", 0, 0, 0.3542], ["O", "18f", 0.0163, 0.3702, 0.9209]], "relaxed_in": "r²SCAN", "starting_structure": "a calculated one from the Materials Project"}, "values": {"host_band_gap_eV": 4.88, "stable_charges": [1, 0], "further_charges_may_be_stable": true, "transition_levels": [{"charges": "+1/0", "above_valence_band_eV": 3.94, "below_conduction_band_eV": 0.94}], "capture_of_a_carrier": {"charge_before": 0, "captures": "hole", "zero_phonon_line_eV": 3.94, "relaxation_energy_eV": 1.08, "mean_phonon_energy_meV": 72, "huang_rhys_factor": 15.1, "classical_barrier_to_nonradiative_capture_eV": 1.88, "emission_peak_if_radiative_eV": 2.85, "emission_width_at_300_K_eV": 0.7}}, "ground_state": {"method": "r²SCAN", "program": "our DFT code", "energy_above_hull_meV_per_atom": 9, "magnetic_order": "none"}, "notes_on_the_results": {"notes": ["VASP then relaxed the perfect cell and three of the defect's structures in HSE06, on the same lattice. The perfect cell's atoms moved by up to 0.02 Å, which gained 0.14 eV, and the defect's structures were given the same moves beforehand. The valence-band top is the perfect cell's highest level, moved by r²SCAN's step from its k-point to the true top. The gap of 4.88 eV is HSE06's by our DFT code on r²SCAN's structure, plus the 0.11 eV by which relaxing widened it at the cell's k-point.", "With r²SCAN, VASP also relaxed the states that are stable or nearly so in a larger supercell, of 190 atoms whose images lie 13.6 Å apart, and corrected them likewise. That changed their energies by +0.02 eV at +1 and +0.03 eV at 0. HSE06 wasn't run in that cell, and its energies at those charges are given the same changes.", "As the Fermi level rises through the gap, the defect's charge goes from +1 to 0. (+1/0) lies 3.94 eV above the valence-band top and 0.94 eV below the conduction-band bottom. No negative state was found to be stable in the gap (but no starting structure put a second electron into the first one's distortion).", "Counting from the valence-band top, the study from r²SCAN's energies, in HSE06's gap of 4.77 eV on r²SCAN's structure, has (+1/0) at 3.88 eV. That study's energy at a charge of 0 isn't plain r²SCAN's, whose self-interaction tends to spread a carrier. The trapped electron's energy is taken from its orbital, as calculated in the same structure without that carrier.", "At a charge of +1, it has 2 Ti at 2.05 to 2.22 Å and 2 Zn at 2.14 to 2.40 Å, where O had 2 Ti at 1.86 to 2.08 Å and 2 Zn at 2.03 to 2.24 Å. At a charge of 0, with one unpaired electron and 83% of the atoms' spin on one Ti, it has 2 Ti at 2.09 to 2.20 Å and 2 Zn at 2.11 to 2.32 Å, where O had 2 Ti at 1.86 to 2.08 Å and 2 Zn at 2.03 to 2.24 Å.", "The defect's own relaxation in HSE06 gained 0.00 eV at +1 and 0.03 eV at 0. With self-interaction taken out, the study in r²SCAN traps an electron 0.89 eV from the conduction-band bottom, at a charge of 0. Methods can differ by half an eV or more on such a carrier, even on one structure.", "At a charge of 0 the defect can capture a hole from the valence-band top, which frees 3.94 eV. The atoms then move, by 1.7 amu^½ Å in mass-weighted distance, and give 1.08 eV to phonons, so the emission peaks at 2.85 eV. Of that relaxation, 0.31 eV is the correction for the cell's size, mostly for the ions' polarisation beyond it. The motion and its forces are only those within the cell. By the forces that set off that motion, the phonons' mean energy is 72 meV, and so the Huang–Rhys factor is 15. That makes the band 0.66 eV wide at half its height in the cold, and 0.70 eV at 300 K. The two states' parabolas cross 1.9 eV up, which is the classical barrier to capture without light. Any error in HSE06's gap passes into these energies. Stiff modes rule the phonons' mean energy, so the Huang–Rhys factor is a lower bound. In our one test, HSE06 put the emission of C in GaN 0.6 eV too low.", "At a charge of −1 the extra electrons spread widely from each of the search's usual starting structures that settled in PBEsol, whose conduction band lies too low. A DX centre isn't ruled out.", "The remaining notes are on the crystal's structure and ground state.", "Only estimates put some other structures of this formula higher, so one may still be lower. They rest partly on a stored DFT result in our DFT code's r²SCAN, and partly on structures that a learned potential relaxed, and DFT didn't."]}, "run_times": {"this_property": ["Our DFT code, r²SCAN single point (10 atoms, 98 k-points): 4 s on 4 vCPUs (AMD EPYC 9R14).", "Our DFT code, HSE06 single point with band energies (10 atoms, 4×4×4 k-mesh, bands at 4 k-points): 33 s on 16 vCPUs (AMD EPYC).", "Our DFT code, r²SCAN single point with band energies (10 atoms, 6×6×6 k-mesh, bands at 4 k-points): 7 s on 4 vCPUs (AMD EPYC).", "Our DFT code, r²SCAN DFPT Γ-point phonons, permittivity and Born charges with their ground state (10 atoms, 98 k-points, further k-points of its own for the field's response): 13 s on 16 vCPUs (AMD EPYC).", "pydefect, finite-size charge corrections, 24 runs: 2 to 5 s each on 4 vCPUs, summing to 64 s.", "Its runs, timed or not, include those on the perfect crystal, and the semilocal search for the defect's structures."]}}